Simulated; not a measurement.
{"material": "amorphous Si₀.₈Ti₀.₂O₂ on 4H-SiC", "family": "amorphous insulators on GaN and silicon carbide", "design": {"channel": "4H-SiC", "host": "Si", "guest": "Ti", "share": 0.2, "nitrogen": 0}, "what": "one periodic stack of amorphous Si₀.₈Ti₀.₂O₂ and 4H-SiC(0001), with two interfaces", "formula": "Ti7C120H24O82Si148", "method": "Quenched from the melt with the learned potential PET-MAD, and partly relaxed in r²SCAN with the channel's inner planes held. The barriers use this stack's line-up, HSE06 edges for the channel, and dielectric-dependent PBE0 edges for the vibrating glass. The channel is two mirrored halves, whose backs are capped with hydrogen and face each other across a gap.", "check_against_measurements": {"summary": "Barriers for holes were compared with 18 photoemission values from three groups, mostly of simple oxides on GaN. A change of insulator within one group's values was 0.63 eV off, against 1.03 eV for predicting no change, but among the metal oxides alone it was hardly better than predicting no change. Barriers for electrons failed the same check (1.6 eV off, no better than no change), and oxynitrides, the interface's own dipole and the other properties are unchecked.", "properties": {"barrier for holes": {"bar": "missed, with an error in a change of 0.63 eV, where 0.5 was allowed and predicting no change gives 1.03", "least_change_taken_as_resolved": "0.65 eV"}}, "failed": {"barrier for electrons": "an error in a change of 1.63 eV, against a bar of 0.50 and 1.60 for predicting no change"}}, "known_limit": "Against 12 measured cases on GaN and SiC, ten of this method's conduction edges were within about 0.8 eV, as often high as low. MgO's was about 3 eV too low, and that of an oxide of Al and Ti 1.5 eV too high. So a change in the barrier for electrons between insulators was no better than predicting none.", "caveats": ["By our own rule, a cell is partly crystallised if its cations' strongest Bragg peak is over half a perfect crystal's. Glassy ones have 0.15 to 0.4 of it, and some lie between.", "The hybrid's gaps of these glasses can miss those of real films by about 2 eV either way. Silica's is 9.9 eV against a measured 8.9 (Afanas'ev and Stesmans, 2000), and MgO's barriers on GaN are 2.3 eV for holes and 0.1 for electrons, against a measured 1.2 and 2.8 (Supardan and colleagues, 2019)."], "against_photoemission": "This very pair wasn't compared. In the check's SiO₂ on 4H-SiC, the insulator's conduction edge over the channel's valence edge is 0.13 eV above one group's measured value, and the barrier for holes is 0.88 eV above one group's measured value. This design may miss by another amount.", "quench_ps": 13.8, "partly_crystallised": false, "strongest_bragg_peak_of_the_cations": 0.25, "barriers_ev": {"electrons": 2.784, "holes": 1.835}, "r2scan_gap_at_one_k_point_ev": 0.368, "largest_force_left_ev_angstrom": 0.116, "structure_from_learned_potential": {"lattice_angstrom": [[9.228, 5.328, 0.0], [-9.228, 5.328, 0.0], [0.0, 0.0, 46.604]], "sites_fractional": [["Si", 0.0026, 0.5006, 0.5916], ["Si", 0.1669, 0.8291, 0.5862], ["Si", 0.0041, 0.9973, 0.5874], ["Si", 0.1703, 0.3367, 0.5903], ["Si", 0.334, 0.6653, 0.5862], ["Si", 0.3295, 0.1637, 0.5878], ["Si", 0.5024, 0.5038, 0.5871], ["Si", 0.668, 0.8432, 0.5887], ["Si", 0.4937, 0.9962, 0.5852], ["Si", 0.6655, 0.33, 0.5895], ["Si", 0.831, 0.6725, 0.5895], ["Si", 0.8401, 0.168, 0.5873], ["C", 0.1648, 0.6619, 0.5739], ["C", 0.3298, 0.0001, 0.5727], ["C", 0.1663, 0.1693, 0.5749], ["C", 0.3335, 0.4988, 0.5745], ["C", 0.5003, 0.8327, 0.5732], ["C", 0.4999, 0.3323, 0.5756], ["C", 0.6674, 0.6731, 0.5749], ["C", 0.838, 0.0007, 0.5743], ["C", 0.6678, 0.1648, 0.5752], ["C", 0.8336, 0.5016, 0.5776], ["C", 0.0001, 0.8301, 0.5742], ["C", 0.0038, 0.3372, 0.5759], ["Si", 0.1654, 0.665, 0.5338], ["Si", 0.3323, 0.0001, 0.5331], ["Si", 0.1664, 0.1676, 0.5342], ["Si", 0.3328, 0.4994, 0.5339], ["Si", 0.5003, 0.8329, 0.5333], ["Si", 0.5, 0.3329, 0.5344], ["Si", 0.667, 0.6684, 0.5342], ["Si", 0.8341, 0.9998, 0.5339], ["Si", 0.667, 0.1667, 0.5342], ["Si", 0.8339, 0.5006, 0.5353], ["Si", 0.9996, 0.8324, 0.5338], ["Si", 0.0013, 0.3347, 0.5347], ["C", 0.1667, 0.5, 0.5206], ["C", 0.3333, 0.8333, 0.5206], ["C", 0.1667, 1.0, 0.5206], ["C", 0.3333, 0.3333, 0.5206], ["C", 0.5, 0.6667, 0.5206], ["C", 0.5, 0.1667, 0.5206], ["C", 0.6667, 0.5, 0.5206], ["C", 0.8333, 0.8333, 0.5206], ["C", 0.6667, 1.0, 0.5206], ["C", 0.8333, 0.3333, 0.5206], ["C", 0.0, 0.6667, 0.5206], ["C", 0.0, 0.1667, 0.5206], ["Si", 0.1667, 0.5, 0.48], ["Si", 0.3333, 0.8333, 0.48], ["Si", 0.1667, 1.0, 0.48], ["Si", 0.3333, 0.3333, 0.48], ["Si", 0.5, 0.6667, 0.48], ["Si", 0.5, 0.1667, 0.48], ["Si", 0.6667, 0.5, 0.48], ["Si", 0.8333, 0.8333, 0.48], ["Si", 0.6667, 1.0, 0.48], ["Si", 0.8333, 0.3333, 0.48], ["Si", 0.0, 0.6667, 0.48], ["Si", 0.0, 0.1667, 0.48], ["C", 0.1667, 0.6667, 0.4664], ["C", 0.3333, 0.0, 0.4664], ["C", 0.1667, 0.1667, 0.4664], ["C", 0.3333, 0.5, 0.4664], ["C", 0.5, 0.8333, 0.4664], ["C", 0.5, 0.3333, 0.4664], ["C", 0.6667, 0.6667, 0.4664], ["C", 0.8333, 0.0, 0.4664], ["C", 0.6667, 0.1667, 0.4664], ["C", 0.8333, 0.5, 0.4664], ["C", 0.0, 0.8333, 0.4664], ["C", 0.0, 0.3333, 0.4664], ["Si", 0.1667, 0.6667, 0.4259], ["Si", 0.3333, 0.0, 0.4259], ["Si", 0.1667, 0.1667, 0.4259], ["Si", 0.3333, 0.5, 0.4259], ["Si", 0.5, 0.8333, 0.4259], ["Si", 0.5, 0.3333, 0.4259], ["Si", 0.6667, 0.6667, 0.4259], ["Si", 0.8333, 0.0, 0.4259], ["Si", 0.6667, 0.1667, 0.4259], ["Si", 0.8333, 0.5, 0.4259], ["Si", 0.0, 0.8333, 0.4259], ["Si", 0.0, 0.3333, 0.4259], ["C", 1.0, 0.5, 0.4126], ["C", 0.1667, 0.8333, 0.4126], ["C", 0.0, 0.0, 0.4126], ["C", 0.1667, 0.3333, 0.4126], ["C", 0.3333, 0.6667, 0.4126], ["C", 0.3333, 0.1667, 0.4126], ["C", 0.5, 0.5, 0.4126], ["C", 0.6667, 0.8333, 0.4126], ["C", 0.5, 1.0, 0.4126], ["C", 0.6667, 0.3333, 0.4126], ["C", 0.8333, 0.6667, 0.4126], ["C", 0.8333, 0.1667, 0.4126], ["Si", 1.0, 0.5, 0.3719], ["Si", 0.1667, 0.8333, 0.3719], ["Si", 0.0, 0.0, 0.3719], ["Si", 0.1667, 0.3333, 0.3719], ["Si", 0.3333, 0.6667, 0.3719], ["Si", 0.3333, 0.1667, 0.3719], ["Si", 0.5, 0.5, 0.3719], ["Si", 0.6667, 0.8333, 0.3719], ["Si", 0.5, 1.0, 0.3719], ["Si", 0.6667, 0.3333, 0.3719], ["Si", 0.8333, 0.6667, 0.3719], ["Si", 0.8333, 0.1667, 0.3719], ["C", 0.1667, 0.6667, 0.3584], ["C", 0.3333, 0.0, 0.3584], ["C", 0.1667, 0.1667, 0.3584], ["C", 0.3333, 0.5, 0.3584], ["C", 0.5, 0.8333, 0.3584], ["C", 0.5, 0.3333, 0.3584], ["C", 0.6667, 0.6667, 0.3584], ["C", 0.8333, 0.0, 0.3584], ["C", 0.6667, 0.1667, 0.3584], ["C", 0.8333, 0.5, 0.3584], ["C", 0.0, 0.8333, 0.3584], ["C", 0.0, 0.3333, 0.3584], ["H", 0.1667, 0.6667, 0.3354], ["H", 0.3333, 0.0, 0.3354], ["H", 0.1667, 0.1667, 0.3354], ["H", 0.3333, 0.5, 0.3354], ["H", 0.5, 0.8333, 0.3354], ["H", 0.5, 0.3333, 0.3354], ["H", 0.6667, 0.6667, 0.3354], ["H", 0.8333, 0.0, 0.3354], ["H", 0.6667, 0.1667, 0.3354], ["H", 0.8333, 0.5, 0.3354], ["H", 0.0, 0.8333, 0.3354], ["H", 0.0, 0.3333, 0.3354], ["Si", 0.0006, 0.5043, 0.0072], ["Si", 0.1646, 0.8353, 0.0002], ["Si", 0.9938, 0.9979, 0.9988], ["Si", 0.1708, 0.3354, 0.0018], ["Si", 0.3306, 0.6661, 0.0014], ["Si", 0.3322, 0.1698, 0.0002], ["Si", 0.4984, 0.5022, 0.0022], ["Si", 0.6651, 0.8358, 0.001], ["Si", 0.4955, 0.9972, 0.9989], ["Si", 0.6596, 0.3364, 0.9986], ["Si", 0.8317, 0.6719, 0.0004], ["Si", 0.8381, 0.1774, 0.9964], ["C", 0.1656, 0.6704, 0.0148], ["C", 0.3322, 0.0023, 0.0129], ["C", 0.1621, 0.1635, 0.0134], ["C", 0.3324, 0.5025, 0.0152], ["C", 0.4983, 0.8341, 0.0136], ["C", 0.498, 0.3344, 0.0147], ["C", 0.6658, 0.6686, 0.0144], ["C", 0.8328, 0.0076, 0.0124], ["C", 0.6662, 0.1694, 0.0102], ["C", 0.831, 0.5017, 0.0121], ["C", 0.9991, 0.8353, 0.0135], ["C", 0.0022, 0.3371, 0.0129], ["Si", 0.1668, 0.6676, 0.0553], ["Si", 0.3332, 0.0008, 0.0538], ["Si", 0.1657, 0.1652, 0.054], ["Si", 0.3336, 0.5006, 0.0549], ["Si", 0.5001, 0.8336, 0.0541], ["Si", 0.4995, 0.3329, 0.0545], ["Si", 0.6665, 0.6673, 0.0545], ["Si", 0.8334, 0.0021, 0.0535], ["Si", 0.6663, 0.1664, 0.0528], ["Si", 0.8323, 0.5004, 0.0544], ["Si", 0.0001, 0.8345, 0.054], ["Si", 0.0002, 0.333, 0.0546], ["C", 0.1667, 0.5, 0.0674], ["C", 0.3333, 0.8333, 0.0674], ["C", 0.1667, 1.0, 0.0674], ["C", 0.3333, 0.3333, 0.0674], ["C", 0.5, 0.6667, 0.0674], ["C", 0.5, 0.1667, 0.0674], ["C", 0.6667, 0.5, 0.0674], ["C", 0.8333, 0.8333, 0.0674], ["C", 0.6667, 1.0, 0.0674], ["C", 0.8333, 0.3333, 0.0674], ["C", 0.0, 0.6667, 0.0674], ["C", 0.0, 0.1667, 0.0674], ["Si", 0.1667, 0.5, 0.1081], ["Si", 0.3333, 0.8333, 0.1081], ["Si", 0.1667, 1.0, 0.1081], ["Si", 0.3333, 0.3333, 0.1081], ["Si", 0.5, 0.6667, 0.1081], ["Si", 0.5, 0.1667, 0.1081], ["Si", 0.6667, 0.5, 0.1081], ["Si", 0.8333, 0.8333, 0.1081], ["Si", 0.6667, 1.0, 0.1081], ["Si", 0.8333, 0.3333, 0.1081], ["Si", 0.0, 0.6667, 0.1081], ["Si", 0.0, 0.1667, 0.1081], ["C", 0.1667, 0.6667, 0.1216], ["C", 0.3333, 0.0, 0.1216], ["C", 0.1667, 0.1667, 0.1216], ["C", 0.3333, 0.5, 0.1216], ["C", 0.5, 0.8333, 0.1216], ["C", 0.5, 0.3333, 0.1216], ["C", 0.6667, 0.6667, 0.1216], ["C", 0.8333, 0.0, 0.1216], ["C", 0.6667, 0.1667, 0.1216], ["C", 0.8333, 0.5, 0.1216], ["C", 0.0, 0.8333, 0.1216], ["C", 0.0, 0.3333, 0.1216], ["Si", 0.1667, 0.6667, 0.1621], ["Si", 0.3333, 0.0, 0.1621], ["Si", 0.1667, 0.1667, 0.1621], ["Si", 0.3333, 0.5, 0.1621], ["Si", 0.5, 0.8333, 0.1621], ["Si", 0.5, 0.3333, 0.1621], ["Si", 0.6667, 0.6667, 0.1621], ["Si", 0.8333, 0.0, 0.1621], ["Si", 0.6667, 0.1667, 0.1621], ["Si", 0.8333, 0.5, 0.1621], ["Si", 0.0, 0.8333, 0.1621], ["Si", 0.0, 0.3333, 0.1621], ["C", 1.0, 0.5, 0.1755], ["C", 0.1667, 0.8333, 0.1755], ["C", 0.0, 0.0, 0.1755], ["C", 0.1667, 0.3333, 0.1755], ["C", 0.3333, 0.6667, 0.1755], ["C", 0.3333, 0.1667, 0.1755], ["C", 0.5, 0.5, 0.1755], ["C", 0.6667, 0.8333, 0.1755], ["C", 0.5, 1.0, 0.1755], ["C", 0.6667, 0.3333, 0.1755], ["C", 0.8333, 0.6667, 0.1755], ["C", 0.8333, 0.1667, 0.1755], ["Si", 1.0, 0.5, 0.2161], ["Si", 0.1667, 0.8333, 0.2161], ["Si", 0.0, 0.0, 0.2161], ["Si", 0.1667, 0.3333, 0.2161], ["Si", 0.3333, 0.6667, 0.2161], ["Si", 0.3333, 0.1667, 0.2161], ["Si", 0.5, 0.5, 0.2161], ["Si", 0.6667, 0.8333, 0.2161], ["Si", 0.5, 1.0, 0.2161], ["Si", 0.6667, 0.3333, 0.2161], ["Si", 0.8333, 0.6667, 0.2161], ["Si", 0.8333, 0.1667, 0.2161], ["C", 0.1667, 0.6667, 0.2296], ["C", 0.3333, 0.0, 0.2296], ["C", 0.1667, 0.1667, 0.2296], ["C", 0.3333, 0.5, 0.2296], ["C", 0.5, 0.8333, 0.2296], ["C", 0.5, 0.3333, 0.2296], ["C", 0.6667, 0.6667, 0.2296], ["C", 0.8333, 0.0, 0.2296], ["C", 0.6667, 0.1667, 0.2296], ["C", 0.8333, 0.5, 0.2296], ["C", 0.0, 0.8333, 0.2296], ["C", 0.0, 0.3333, 0.2296], ["H", 0.1667, 0.6667, 0.2526], ["H", 0.3333, 0.0, 0.2526], ["H", 0.1667, 0.1667, 0.2526], ["H", 0.3333, 0.5, 0.2526], ["H", 0.5, 0.8333, 0.2526], ["H", 0.5, 0.3333, 0.2526], ["H", 0.6667, 0.6667, 0.2526], ["H", 0.8333, 0.0, 0.2526], ["H", 0.6667, 0.1667, 0.2526], ["H", 0.8333, 0.5, 0.2526], ["H", 0.0, 0.8333, 0.2526], ["H", 0.0, 0.3333, 0.2526], ["Si", 0.6725, 0.1587, 0.8934], ["Ti", 0.9181, 0.7959, 0.8404], ["O", 0.6781, 0.8312, 0.9662], ["Si", 0.8168, 0.8012, 0.7155], ["O", 0.1253, 0.15, 0.6631], ["O", 0.0909, 0.4113, 0.9234], ["O", 0.1242, 0.8081, 0.7689], ["O", 0.5857, 0.9861, 0.899], ["O", 0.9558, 0.6474, 0.6626], ["O", 0.5658, 0.1723, 0.753], ["O", 0.9263, 0.7905, 0.7374], ["O", 0.1884, 0.3164, 0.7808], ["O", 0.0917, 0.5574, 0.6874], ["O", 0.5066, 0.5179, 0.6212], ["O", 0.3576, 0.8399, 0.6669], ["O", 0.6688, 0.5278, 0.6649], ["Si", 0.2531, 0.017, 0.8325], ["O", 0.8544, 0.1648, 0.6222], ["O", 0.3539, 0.6141, 0.7085], ["O", 0.5709, 0.6379, 0.8789], ["Si", 0.7498, 0.0139, 0.7042], ["O", 0.3129, 0.879, 0.9078], ["O", 0.3901, 0.1274, 0.8534], ["O", 0.8744, 0.6265, 0.8206], ["Ti", 0.2743, 0.4997, 0.9094], ["O", 0.72, 0.1283, 0.7194], ["O", 0.1711, 0.8232, 0.9654], ["O", 0.6763, 0.5171, 0.916], ["O", 0.4141, 0.2794, 0.7737], ["O", 0.3733, 0.9932, 0.7153], ["Si", 0.5532, 0.226, 0.8402], ["O", 0.1442, 0.0635, 0.7575], ["Si", 0.5261, 0.6504, 0.7931], ["O", 0.3064, 0.1445, 0.6227], ["O", 0.814, 0.0232, 0.6722], ["Si", 0.8239, 0.6729, 0.658], ["O", 0.825, 0.6872, 0.9657], ["O", 0.6416, 0.6835, 0.7191], ["O", 0.9623, 0.9681, 0.9638], ["O", 0.5185, 0.2181, 0.674], ["O", 0.1966, 0.5866, 0.789], ["Si", 0.7418, 0.0333, 0.6428], ["O", 0.8072, 0.8773, 0.8399], ["O", 0.8713, 0.4385, 0.9347], ["O", 0.2244, 0.1204, 0.8111], ["O", 0.1919, 0.334, 0.9674], ["Ti", 0.3837, 0.0199, 0.6785], ["O", 0.4699, 0.97, 0.9642], ["Si", 0.3383, 0.3426, 0.9535], ["O", 0.8505, 0.7947, 0.6815], ["Ti", 0.3183, 0.8201, 0.9451], ["O", 0.9403, 0.8827, 0.7918], ["O", 0.8207, 0.6998, 0.6237], ["O", 0.824, 0.3626, 0.6693], ["O", 0.6152, 0.2443, 0.9141], ["Ti", 0.2597, 0.7845, 0.7859], ["O", 0.1056, 0.923, 0.8506], ["O", 0.0126, 0.4963, 0.6271], ["Si", 0.2081, 0.32, 0.6591], ["Ti", 0.5249, 0.0098, 0.7362], ["Si", 0.5215, 0.7055, 0.7009], ["O", 0.8715, 0.2185, 0.9619], ["O", 0.7781, 0.7966, 0.9181], ["Ti", 0.8019, 0.9433, 0.8023], ["O", 0.6598, 0.3174, 0.6242], ["O", 0.1849, 0.352, 0.6255], ["O", 0.2864, 0.8973, 0.8175], ["O", 0.3095, 0.6655, 0.9672], ["O", 0.1432, 0.4562, 0.7391], ["O", 0.4167, 0.8719, 0.7627], ["O", 0.4584, 0.968, 0.6191], ["O", 0.5749, 0.8769, 0.7059], ["O", 0.4439, 0.6051, 0.8246], ["Si", 0.4314, 0.8438, 0.8932], ["O", 0.3389, 0.3758, 0.9203], ["Si", 0.5216, 0.5246, 0.6553], ["O", 0.3775, 0.3891, 0.6673], ["O", 0.2027, 0.9694, 0.6668], ["Si", 0.5536, 0.2586, 0.7792], ["Si", 0.814, 0.8234, 0.9512], ["O", 0.4778, 0.4859, 0.9675], ["Si", 0.2294, 0.4782, 0.7697], ["O", 0.1418, 0.3629, 0.6855], ["Si", 0.2397, 0.1957, 0.7801], ["Si", 0.7155, 0.5113, 0.8099], ["Si", 0.7162, 0.6585, 0.8953], ["Si", 0.182, 0.4998, 0.7059], ["O", 0.2922, 0.5054, 0.872], ["O", 0.6414, 0.5976, 0.7967], ["O", 0.4347, 0.7814, 0.8622], ["Si", 0.1612, 0.0511, 0.643], ["O", 0.6381, 0.0919, 0.6555], ["O", 0.84, 0.9602, 0.7232], ["O", 0.8536, 0.1152, 0.8], ["O", 0.8455, 0.6913, 0.8744], ["O", 0.5369, 0.1643, 0.808], ["O", 0.3364, 0.1962, 0.9651], ["Si", 0.3287, 0.8195, 0.6336], ["Si", 0.9208, 0.3165, 0.9314], ["O", 0.0202, 0.9811, 0.622], ["O", 0.3883, 0.7049, 0.9162], ["Si", 0.9748, 0.5087, 0.6613], ["O", 0.8362, 0.2107, 0.9049], ["O", 0.6468, 0.3579, 0.9647], ["Si", 0.446, 0.6346, 0.8577], ["O", 0.6738, 0.8849, 0.6234], ["O", 0.1821, 0.8177, 0.6211], ["O", 0.6618, 0.1994, 0.8608], ["O", 0.407, 0.5655, 0.7683], ["O", 0.5361, 0.6735, 0.6675], ["Si", 0.663, 0.2572, 0.6563], ["O", 0.3329, 0.6789, 0.6214], ["Si", 0.7013, 0.3963, 0.9312], ["O", 0.6115, 0.8221, 0.7888], ["O", 0.6179, 0.4008, 0.8368], ["O", 0.7049, 0.4081, 0.7834], ["Si", 0.0329, 0.8899, 0.7637]]}, "structure_after_r2scan": {"lattice_angstrom": [[9.228, 5.328, 0.0], [-9.228, 5.328, 0.0], [0.0, 0.0, 46.604]], "sites_fractional": [["Si", 0.0036, 0.4993, 0.5914], ["Si", 0.1681, 0.8286, 0.5861], ["Si", 0.0052, 0.996, 0.5873], ["Si", 0.1715, 0.3354, 0.5899], ["Si", 0.3351, 0.6651, 0.5862], ["Si", 0.3303, 0.1627, 0.5876], ["Si", 0.5036, 0.5032, 0.5871], ["Si", 0.6691, 0.8417, 0.5883], ["Si", 0.495, 0.9956, 0.5851], ["Si", 0.6665, 0.3288, 0.5896], ["Si", 0.8324, 0.6709, 0.5894], ["Si", 0.8412, 0.1665, 0.5872], ["C", 0.1656, 0.6612, 0.5739], ["C", 0.3312, 0.9997, 0.5727], ["C", 0.1671, 0.1682, 0.5747], ["C", 0.3349, 0.4987, 0.5745], ["C", 0.5014, 0.8321, 0.573], ["C", 0.501, 0.3318, 0.5757], ["C", 0.6686, 0.6719, 0.5748], ["C", 0.8391, 0.9997, 0.5741], ["C", 0.6689, 0.1642, 0.5752], ["C", 0.8344, 0.5004, 0.5776], ["C", 0.001, 0.829, 0.574], ["C", 0.0047, 0.3361, 0.5758], ["Si", 0.1655, 0.6648, 0.5339], ["Si", 0.3325, 0.0, 0.5332], ["Si", 0.1664, 0.1673, 0.5343], ["Si", 0.333, 0.4994, 0.5341], ["Si", 0.5005, 0.8327, 0.5334], ["Si", 0.5001, 0.3327, 0.5346], ["Si", 0.6672, 0.6683, 0.5343], ["Si", 0.8344, 0.9995, 0.5339], ["Si", 0.6671, 0.1664, 0.5343], ["Si", 0.834, 0.5004, 0.5354], ["Si", 0.9999, 0.8321, 0.5339], ["Si", 0.0015, 0.3345, 0.5347], ["C", 0.1667, 0.5, 0.5206], ["C", 0.3333, 0.8333, 0.5206], ["C", 0.1667, 1.0, 0.5206], ["C", 0.3333, 0.3333, 0.5206], ["C", 0.5, 0.6667, 0.5206], ["C", 0.5, 0.1667, 0.5206], ["C", 0.6667, 0.5, 0.5206], ["C", 0.8333, 0.8333, 0.5206], ["C", 0.6667, 1.0, 0.5206], ["C", 0.8333, 0.3333, 0.5206], ["C", 0.0, 0.6667, 0.5206], ["C", 0.0, 0.1667, 0.5206], ["Si", 0.1667, 0.5, 0.48], ["Si", 0.3333, 0.8333, 0.48], ["Si", 0.1667, 1.0, 0.48], ["Si", 0.3333, 0.3333, 0.48], ["Si", 0.5, 0.6667, 0.48], ["Si", 0.5, 0.1667, 0.48], ["Si", 0.6667, 0.5, 0.48], ["Si", 0.8333, 0.8333, 0.48], ["Si", 0.6667, 1.0, 0.48], ["Si", 0.8333, 0.3333, 0.48], ["Si", 0.0, 0.6667, 0.48], ["Si", 0.0, 0.1667, 0.48], ["C", 0.1667, 0.6667, 0.4664], ["C", 0.3333, 0.0, 0.4664], ["C", 0.1667, 0.1667, 0.4664], ["C", 0.3333, 0.5, 0.4664], ["C", 0.5, 0.8333, 0.4664], ["C", 0.5, 0.3333, 0.4664], ["C", 0.6667, 0.6667, 0.4664], ["C", 0.8333, 0.0, 0.4664], ["C", 0.6667, 0.1667, 0.4664], ["C", 0.8333, 0.5, 0.4664], ["C", 0.0, 0.8333, 0.4664], ["C", 0.0, 0.3333, 0.4664], ["Si", 0.1667, 0.6667, 0.4259], ["Si", 0.3333, 0.0, 0.4259], ["Si", 0.1667, 0.1667, 0.4259], ["Si", 0.3333, 0.5, 0.4259], ["Si", 0.5, 0.8333, 0.4259], ["Si", 0.5, 0.3333, 0.4259], ["Si", 0.6667, 0.6667, 0.4259], ["Si", 0.8333, 0.0, 0.4259], ["Si", 0.6667, 0.1667, 0.4259], ["Si", 0.8333, 0.5, 0.4259], ["Si", 0.0, 0.8333, 0.4259], ["Si", 0.0, 0.3333, 0.4259], ["C", 1.0, 0.5, 0.4126], ["C", 0.1667, 0.8333, 0.4126], ["C", 0.0, 0.0, 0.4126], ["C", 0.1667, 0.3333, 0.4126], ["C", 0.3333, 0.6667, 0.4126], ["C", 0.3333, 0.1667, 0.4126], ["C", 0.5, 0.5, 0.4126], ["C", 0.6667, 0.8333, 0.4126], ["C", 0.5, 1.0, 0.4126], ["C", 0.6667, 0.3333, 0.4126], ["C", 0.8333, 0.6667, 0.4126], ["C", 0.8333, 0.1667, 0.4126], ["Si", 1.0, 0.5, 0.3719], ["Si", 0.1667, 0.8333, 0.3719], ["Si", 0.0, 0.0, 0.3719], ["Si", 0.1667, 0.3333, 0.3719], ["Si", 0.3333, 0.6667, 0.3719], ["Si", 0.3333, 0.1667, 0.3719], ["Si", 0.5, 0.5, 0.3719], ["Si", 0.6667, 0.8333, 0.3719], ["Si", 0.5, 1.0, 0.3719], ["Si", 0.6667, 0.3333, 0.3719], ["Si", 0.8333, 0.6667, 0.3719], ["Si", 0.8333, 0.1667, 0.3719], ["C", 0.1667, 0.6667, 0.3584], ["C", 0.3333, 0.0, 0.3584], ["C", 0.1667, 0.1667, 0.3584], ["C", 0.3333, 0.5, 0.3584], ["C", 0.5, 0.8333, 0.3584], ["C", 0.5, 0.3333, 0.3584], ["C", 0.6667, 0.6667, 0.3584], ["C", 0.8333, 0.0, 0.3584], ["C", 0.6667, 0.1667, 0.3584], ["C", 0.8333, 0.5, 0.3584], ["C", 0.0, 0.8333, 0.3584], ["C", 0.0, 0.3333, 0.3584], ["H", 0.1667, 0.6667, 0.3354], ["H", 0.3333, 0.0, 0.3354], ["H", 0.1667, 0.1667, 0.3354], ["H", 0.3333, 0.5, 0.3354], ["H", 0.5, 0.8333, 0.3354], ["H", 0.5, 0.3333, 0.3354], ["H", 0.6667, 0.6667, 0.3354], ["H", 0.8333, 0.0, 0.3354], ["H", 0.6667, 0.1667, 0.3354], ["H", 0.8333, 0.5, 0.3354], ["H", 0.0, 0.8333, 0.3354], ["H", 0.0, 0.3333, 0.3354], ["Si", 0.0, 0.5025, 0.0069], ["Si", 0.1637, 0.8338, 0.9998], ["Si", 0.9928, 0.9959, 0.9984], ["Si", 0.1703, 0.3337, 0.0013], ["Si", 0.33, 0.6642, 0.0011], ["Si", 0.3315, 0.168, 0.0001], ["Si", 0.4976, 0.4999, 0.0017], ["Si", 0.6645, 0.8337, 0.0004], ["Si", 0.495, 0.9955, 0.9986], ["Si", 0.6586, 0.3331, 0.9986], ["Si", 0.8308, 0.6697, 0.0003], ["Si", 0.8374, 0.1749, 0.9965], ["C", 0.1648, 0.6687, 0.0147], ["C", 0.3318, 0.0009, 0.0128], ["C", 0.1611, 0.1618, 0.0133], ["C", 0.332, 0.5009, 0.015], ["C", 0.4982, 0.8325, 0.0135], ["C", 0.4977, 0.3328, 0.0146], ["C", 0.6646, 0.6666, 0.0143], ["C", 0.832, 0.0056, 0.0123], ["C", 0.6657, 0.1673, 0.0104], ["C", 0.8301, 0.4997, 0.0122], ["C", 0.9985, 0.8337, 0.0134], ["C", 0.0017, 0.3354, 0.0131], ["Si", 0.1666, 0.6673, 0.0551], ["Si", 0.333, 0.0007, 0.0535], ["Si", 0.1654, 0.1647, 0.0538], ["Si", 0.3336, 0.5004, 0.0546], ["Si", 0.5002, 0.8332, 0.0538], ["Si", 0.4993, 0.3325, 0.0543], ["Si", 0.6661, 0.6668, 0.0542], ["Si", 0.8331, 0.0016, 0.0532], ["Si", 0.6659, 0.1657, 0.0527], ["Si", 0.8322, 0.5001, 0.0544], ["Si", 0.0001, 0.8343, 0.0538], ["Si", 0.0004, 0.3329, 0.0546], ["C", 0.1667, 0.5, 0.0674], ["C", 0.3333, 0.8333, 0.0674], ["C", 0.1667, 1.0, 0.0674], ["C", 0.3333, 0.3333, 0.0674], ["C", 0.5, 0.6667, 0.0674], ["C", 0.5, 0.1667, 0.0674], ["C", 0.6667, 0.5, 0.0674], ["C", 0.8333, 0.8333, 0.0674], ["C", 0.6667, 1.0, 0.0674], ["C", 0.8333, 0.3333, 0.0674], ["C", 0.0, 0.6667, 0.0674], ["C", 0.0, 0.1667, 0.0674], ["Si", 0.1667, 0.5, 0.1081], ["Si", 0.3333, 0.8333, 0.1081], ["Si", 0.1667, 1.0, 0.1081], ["Si", 0.3333, 0.3333, 0.1081], ["Si", 0.5, 0.6667, 0.1081], ["Si", 0.5, 0.1667, 0.1081], ["Si", 0.6667, 0.5, 0.1081], ["Si", 0.8333, 0.8333, 0.1081], ["Si", 0.6667, 1.0, 0.1081], ["Si", 0.8333, 0.3333, 0.1081], ["Si", 0.0, 0.6667, 0.1081], ["Si", 0.0, 0.1667, 0.1081], ["C", 0.1667, 0.6667, 0.1216], ["C", 0.3333, 0.0, 0.1216], ["C", 0.1667, 0.1667, 0.1216], ["C", 0.3333, 0.5, 0.1216], ["C", 0.5, 0.8333, 0.1216], ["C", 0.5, 0.3333, 0.1216], ["C", 0.6667, 0.6667, 0.1216], ["C", 0.8333, 0.0, 0.1216], ["C", 0.6667, 0.1667, 0.1216], ["C", 0.8333, 0.5, 0.1216], ["C", 0.0, 0.8333, 0.1216], ["C", 0.0, 0.3333, 0.1216], ["Si", 0.1667, 0.6667, 0.1621], ["Si", 0.3333, 0.0, 0.1621], ["Si", 0.1667, 0.1667, 0.1621], ["Si", 0.3333, 0.5, 0.1621], ["Si", 0.5, 0.8333, 0.1621], ["Si", 0.5, 0.3333, 0.1621], ["Si", 0.6667, 0.6667, 0.1621], ["Si", 0.8333, 0.0, 0.1621], ["Si", 0.6667, 0.1667, 0.1621], ["Si", 0.8333, 0.5, 0.1621], ["Si", 0.0, 0.8333, 0.1621], ["Si", 0.0, 0.3333, 0.1621], ["C", 1.0, 0.5, 0.1755], ["C", 0.1667, 0.8333, 0.1755], ["C", 0.0, 0.0, 0.1755], ["C", 0.1667, 0.3333, 0.1755], ["C", 0.3333, 0.6667, 0.1755], ["C", 0.3333, 0.1667, 0.1755], ["C", 0.5, 0.5, 0.1755], ["C", 0.6667, 0.8333, 0.1755], ["C", 0.5, 1.0, 0.1755], ["C", 0.6667, 0.3333, 0.1755], ["C", 0.8333, 0.6667, 0.1755], ["C", 0.8333, 0.1667, 0.1755], ["Si", 1.0, 0.5, 0.2161], ["Si", 0.1667, 0.8333, 0.2161], ["Si", 0.0, 0.0, 0.2161], ["Si", 0.1667, 0.3333, 0.2161], ["Si", 0.3333, 0.6667, 0.2161], ["Si", 0.3333, 0.1667, 0.2161], ["Si", 0.5, 0.5, 0.2161], ["Si", 0.6667, 0.8333, 0.2161], ["Si", 0.5, 1.0, 0.2161], ["Si", 0.6667, 0.3333, 0.2161], ["Si", 0.8333, 0.6667, 0.2161], ["Si", 0.8333, 0.1667, 0.2161], ["C", 0.1667, 0.6667, 0.2296], ["C", 0.3333, 0.0, 0.2296], ["C", 0.1667, 0.1667, 0.2296], ["C", 0.3333, 0.5, 0.2296], ["C", 0.5, 0.8333, 0.2296], ["C", 0.5, 0.3333, 0.2296], ["C", 0.6667, 0.6667, 0.2296], ["C", 0.8333, 0.0, 0.2296], ["C", 0.6667, 0.1667, 0.2296], ["C", 0.8333, 0.5, 0.2296], ["C", 0.0, 0.8333, 0.2296], ["C", 0.0, 0.3333, 0.2296], ["H", 0.1667, 0.6667, 0.2526], ["H", 0.3333, 0.0, 0.2526], ["H", 0.1667, 0.1667, 0.2526], ["H", 0.3333, 0.5, 0.2526], ["H", 0.5, 0.8333, 0.2526], ["H", 0.5, 0.3333, 0.2526], ["H", 0.6667, 0.6667, 0.2526], ["H", 0.8333, 0.0, 0.2526], ["H", 0.6667, 0.1667, 0.2526], ["H", 0.8333, 0.5, 0.2526], ["H", 0.0, 0.8333, 0.2526], ["H", 0.0, 0.3333, 0.2526], ["Si", 0.6758, 0.1455, 0.8943], ["Ti", 0.9229, 0.774, 0.8425], ["O", 0.678, 0.8279, 0.9657], ["Si", 0.8222, 0.7955, 0.7159], ["O", 0.1262, 0.1475, 0.6628], ["O", 0.0916, 0.4081, 0.9232], ["O", 0.1336, 0.7934, 0.7669], ["O", 0.5909, 0.9741, 0.9015], ["O", 0.9608, 0.6442, 0.6624], ["O", 0.5697, 0.1644, 0.7529], ["O", 0.931, 0.7838, 0.7378], ["O", 0.1938, 0.304, 0.7812], ["O", 0.0947, 0.5528, 0.688], ["O", 0.5113, 0.5196, 0.6212], ["O", 0.3609, 0.8398, 0.6668], ["O", 0.6728, 0.5226, 0.6644], ["Si", 0.2529, 0.0015, 0.8338], ["O", 0.8592, 0.1613, 0.622], ["O", 0.3584, 0.6126, 0.7089], ["O", 0.5736, 0.6269, 0.8788], ["Si", 0.7557, 0.0085, 0.7041], ["O", 0.3171, 0.8701, 0.9077], ["O", 0.3932, 0.1092, 0.8542], ["O", 0.8786, 0.6063, 0.8222], ["Ti", 0.2745, 0.4916, 0.9086], ["O", 0.7238, 0.122, 0.7191], ["O", 0.1697, 0.8218, 0.9651], ["O", 0.6694, 0.5048, 0.9171], ["O", 0.4178, 0.2641, 0.776], ["O", 0.3787, 0.9809, 0.7163], ["Si", 0.5557, 0.2056, 0.8409], ["O", 0.1507, 0.0502, 0.7591], ["Si", 0.5342, 0.6371, 0.7932], ["O", 0.3072, 0.1425, 0.6225], ["O", 0.8178, 0.0185, 0.6719], ["Si", 0.828, 0.6685, 0.658], ["O", 0.8245, 0.6839, 0.9656], ["O", 0.6469, 0.678, 0.7195], ["O", 0.9612, 0.9649, 0.9635], ["O", 0.5216, 0.212, 0.6743], ["O", 0.2042, 0.5753, 0.789], ["Si", 0.7465, 0.0303, 0.6426], ["O", 0.8092, 0.8505, 0.841], ["O", 0.8697, 0.4309, 0.9344], ["O", 0.2242, 0.1076, 0.8132], ["O", 0.1918, 0.3316, 0.967], ["Ti", 0.3839, 0.0162, 0.6797], ["O", 0.471, 0.9681, 0.964], ["Si", 0.337, 0.3379, 0.9531], ["O", 0.8543, 0.7889, 0.6818], ["Ti", 0.3176, 0.8174, 0.9453], ["O", 0.9499, 0.8621, 0.7931], ["O", 0.8244, 0.6968, 0.6237], ["O", 0.8275, 0.3591, 0.669], ["O", 0.617, 0.2337, 0.9138], ["Ti", 0.2663, 0.7725, 0.786], ["O", 0.1089, 0.9079, 0.8527], ["O", 0.015, 0.4942, 0.6269], ["Si", 0.2124, 0.3172, 0.6586], ["Ti", 0.5318, 0.0005, 0.737], ["Si", 0.5264, 0.6994, 0.7015], ["O", 0.8729, 0.2152, 0.9622], ["O", 0.7785, 0.7882, 0.9178], ["Ti", 0.8131, 0.9248, 0.8035], ["O", 0.6609, 0.3143, 0.6243], ["O", 0.1881, 0.3497, 0.6251], ["O", 0.2836, 0.8838, 0.8174], ["O", 0.3085, 0.6627, 0.967], ["O", 0.1508, 0.4446, 0.7392], ["O", 0.427, 0.8617, 0.7639], ["O", 0.4598, 0.9666, 0.619], ["O", 0.5812, 0.8714, 0.7058], ["O", 0.4497, 0.6029, 0.8244], ["Si", 0.4375, 0.8339, 0.894], ["O", 0.3378, 0.3669, 0.9197], ["Si", 0.5254, 0.5201, 0.6552], ["O", 0.3816, 0.3813, 0.6662], ["O", 0.205, 0.968, 0.6669], ["Si", 0.5577, 0.2435, 0.7803], ["Si", 0.8138, 0.8194, 0.9509], ["O", 0.4761, 0.4815, 0.9671], ["Si", 0.2363, 0.4659, 0.7699], ["O", 0.1502, 0.3638, 0.6848], ["Si", 0.2432, 0.1822, 0.7819], ["Si", 0.719, 0.4922, 0.8116], ["Si", 0.7164, 0.6459, 0.8959], ["Si", 0.1871, 0.4961, 0.7062], ["O", 0.2946, 0.4998, 0.8713], ["O", 0.6416, 0.576, 0.799], ["O", 0.4435, 0.7772, 0.8626], ["Si", 0.1631, 0.0485, 0.643], ["O", 0.6436, 0.0898, 0.6547], ["O", 0.8467, 0.9554, 0.723], ["O", 0.8678, 0.0972, 0.801], ["O", 0.8471, 0.6689, 0.8765], ["O", 0.5421, 0.1458, 0.8086], ["O", 0.3339, 0.1916, 0.965], ["Si", 0.3303, 0.8193, 0.6336], ["Si", 0.9227, 0.3116, 0.9314], ["O", 0.0228, 0.9791, 0.6217], ["O", 0.3898, 0.6936, 0.9164], ["Si", 0.979, 0.5051, 0.6615], ["O", 0.8405, 0.2022, 0.9054], ["O", 0.6442, 0.3475, 0.9646], ["Si", 0.4512, 0.6283, 0.8576], ["O", 0.6758, 0.8824, 0.623], ["O", 0.1843, 0.8181, 0.621], ["O", 0.6633, 0.1761, 0.8612], ["O", 0.4144, 0.5516, 0.7684], ["O", 0.5387, 0.6673, 0.6679], ["Si", 0.6661, 0.2533, 0.6563], ["O", 0.3343, 0.6788, 0.6213], ["Si", 0.699, 0.3851, 0.9312], ["O", 0.628, 0.807, 0.7872], ["O", 0.6213, 0.3804, 0.8382], ["O", 0.7101, 0.3915, 0.7849], ["Si", 0.0408, 0.8755, 0.7643]]}, "definitions": "The barrier for holes is the channel's valence edge less the insulator's, and that for electrons is the insulator's conduction edge less the channel's. By our own rule, the glass's valence edge passes over one filled level for every 20 anions, which in oxides usually puts it 0.2 to 0.7 eV under the highest, and with nitrogen can put it further. Its conduction edge passes over up to as many empty levels that are spread over fewer than ten atoms.", "run_times": ["r²SCAN and HSE06 on the channel's crystal (8 atoms): 8 s on 16 vCPUs (Intel Xeon).", "melt, quench and vibrations of the glass with PET-MAD, 6 runs (120 atoms): 1,881 to 2,859 s each on 4 vCPUs (AMD EPYC).", "r²SCAN relaxation of the glass in the DFT code, 6 runs (120 atoms): 203 to 392 s each on 16 vCPUs (AMD EPYC).", "levels of the glass in the DFT code, once with HSE06 and twice with dielectric-dependent PBE0, 6 runs (120 atoms): 291 to 526 s each on 16 vCPUs (AMD EPYC, Intel Xeon).", "melt and quench of the insulator on the channel with PET-MAD, 10 runs (285 atoms): 1,170 to 2,251 s each on 16 vCPUs (AMD EPYC).", "r²SCAN relaxation of the stack in the DFT code, 10 runs (381 atoms): 179 to 262 s each on 16 vCPUs (AMD EPYC, Intel Xeon)."]}